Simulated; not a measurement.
{"formula": "Hf4C2SbP", "space_group": "P-6m2", "property": "optical response and colour of a metal", "method": {"name": "r²SCAN", "program": "dft", "known_error": "In our tests on 21 metals, its reflectance near 633 nm missed the measured one by 4 percentage points in the median, but by 19 to 28 in copper, TiN and AuAl₂, and in an earlier test by 38 in VN."}, "notes": ["The spectrum is that of independent particles, without local fields or spin–orbit coupling. The free electrons' damping isn't calculated, but taken as 0.1 eV. The transitions between bands are smeared by 0.1 eV, and their lifetimes, which would smooth peaks and dips, are left out.", "A reflectance is a flat surface's at normal incidence, and the colour is that of its mirror reflection in daylight. They and ε are means over polarisations. The film is free-standing and has that mean ε, and the sunlight is AM1.5G. The sphere is far smaller than the wavelength, and a value for a range is a mean over photon energy. The dip is the lowest clear local minimum from 390 to 750 nm, and its place is only rough.", "The lowest plasmon is taken as the first energy at which ε₁ rises through zero with an ε₂ under 2, or under 5 if that zero is sharp. The strongest peak of energy loss can lie far higher. Over 8 eV ε₁ often grazes zero, so the plasmon can be many eV wide, and another zero could have counted. Its energy hasn't been tested against measurement."], "values": {"unscreened_plasma_energy_of_free_electrons_eV": 3.48, "least_unscreened_plasma_energy_over_polarisations_eV": 1.3, "polarisation_of_plasmon_and_onset": "across c", "lowest_plasmon_eV": 19.84, "interband_onset_eV": null, "reflectance_percent": {"450 nm": 45, "550 nm": 51, "633 nm": 55, "650 nm": 55}, "permittivity_at_633_nm": {"ε1": -0.46, "ε2": 18}, "dip_in_reflectance": {"wavelength_nm": 390, "reflectance_percent": 36}, "interband_ε2": {"0.5 eV": 53, "0.75 eV": 41, "1 eV": 40, "1.25 eV": 39, "1.5 eV": 23, "2 eV": 18, "3 eV": 11, "5 eV": 10}, "plasmonic_quality_−ε1/ε2_at_633_nm": 0.03, "colour_CIELAB": {"L*": 77, "a*": 3, "b*": 7, "C*": 8}, "sunlight_absorbed_by_an_opaque_piece_percent": 44, "daylight_through_a_10_nm_film_percent": 31, "width_of_hyperbolic_range_eV": 0.07, "absorption_of_a_small_sphere_in_water_um2_per_um3": {"400 to 700 nm": 18, "700 to 1350 nm": 4.7}, "mean_interband_ε2_from_800_to_2500_nm": 39}, "structure": {"cell": {"a": 3.409, "c": 12.893}, "sites": [["Hf", "2g", 0, 0, 0.3644], ["Hf", "2h", "1/3", "2/3", 0.1741], ["C", "2i", "2/3", "1/3", 0.2668], ["Sb", "1a", 0, 0, 0], ["P", "1d", "1/3", "2/3", 0.5]], "relaxed_in": "r²SCAN", "starting_structure": "a calculated one from the Open Quantum Materials Database"}, "ground_state": {"method": "r²SCAN", "program": "dft", "energy_above_hull_meV_per_atom": 62, "magnetic_order": "none"}, "notes_on_the_results": {"notes": ["The free electrons' plasma energy is 3.48 eV (4.2 across c and 1.3 along c). The plasmon is given for light polarised across c, where the crystal conducts best. That polarisation's ε₁ first rises through zero at 0.59 eV, but with an ε₂ of 47 that is too damped to count as a plasmon. The lowest zero that is sharp, or has little loss, is the plasmon at 19.84 eV.", "Up to 8 eV, the mean ε₂ of the transitions between bands has local peaks of 55 at 0.6 eV and 15 at 3.6 eV. For light polarised across c, the ε₂ of the transitions between bands is already over 1 at 0.3 eV, the lowest energy that is looked at, so no onset is given. A clear window, in which it stays under 1 just above the plasmon, is looked for only where the plasmon lies under 5 eV.", "At 633 nm, by axis, ε is −5.6 + 18i across c and 9.9 + 18i along c. Depending on the polarisation, it reflects 59% across c and 46% along c, a contrast of 13 points.", "Between 0.5 and 5 eV, a small sphere of it in water absorbs with its most prominent peak at 3.00 eV, where its cross-section for each volume is 25 μm² per μm³ and ε is 1.5 + 7.4i for the polarisation that absorbs most. By 5 eV that cross-section has risen further, to 44. The sphere's plasmon needs ε₁ near −3.5 and a small ε₂.", "From 0.3 eV, the lowest energy that is looked at, to 0.37 eV the crystal is hyperbolic: ε₁ is negative for one polarisation and positive for another, and in both larger in size than ε₂. The loss matters least at 0.30 eV, where ε is −110 + 68i across c and 73 + 33i along c. Its upper end is set by the negative ε₁, and just beyond it ε is −46 + 50i across c."]}, "run_times": {"this_property": ["r²SCAN single point with independent-particle optics (8 atoms, 676 k-points, 127 bands, k·p interpolation between the k-points): 2.0 min on 4 vCPUs (AMD EPYC)."]}}